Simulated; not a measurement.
{"formula": "KNa2NbBr8", "space_group": "P-1", "property": "effective masses", "method": {"name": "r²SCAN+rVV10 without spin–orbit coupling or phonons, as the bare bands' conductivity masses, averaged over each edge's carriers at 300 K", "program": "The DFT code and BoltzTraP2 26.3.1", "known_error": "We have no test on bands as narrow as its holes', whose masses depend strongly on the functional, and whose real carriers often hop as small polarons, while in our tests the electrons' masses of 12 semiconductors were 8% off HSE06's."}, "notes": ["A carrier's mass is the harmonic mean over directions.", "The distance to the next band is the least at one k-point, among the states within 0.1 eV of the edge.", "Coordinates of k are in the reciprocal axes of the conventional cell."], "caution": "The crystal's structure or ground state is in some doubt; see the notes after the results.", "values": {"electron_mass_mₑ": 3.0, "electron_masses_by_direction_mₑ": {"at 2° from a": 1.8, "at 12° from b": 2.7, "at 2° from the normal to the ab plane": 14}, "electron_density_of_states_mass_mₑ": 3.8, "effective_density_of_conduction_states_at_300_K_per_cm3": 1.9e+20, "conduction_bottom_at": "zone-boundary point k = (0, 0, 0.5)", "distance_to_the_next_conduction_band_eV": 0.03, "hole_mass_mₑ": 7.9, "hole_masses_by_direction_mₑ": {"at 16° from [10−1]": 5.3, "at 20° from [1−11]": 9.2, "at 22° from [111]": 12}, "hole_density_of_states_mass_mₑ": 8.2, "effective_density_of_valence_states_at_300_K_per_cm3": 5.9e+20, "valence_top_at": "near k = (0.07, −0.3, 0.6)", "distance_to_the_next_valence_band_eV": 0.04}, "structure": {"cell": {"a": 6.911, "b": 6.35, "c": 9.158, "alpha": 114.46, "beta": 91.17, "gamma": 99.93}, "sites": [["K", "1a", 0, 0, 0], ["Na", "2i", 0.5269, 0.2023, 0.8047], ["Nb", "1b", 0, 0, 0.5], ["Br", "2i", 0.0216, 0.6774, 0.2202], ["Br", "2i", 0.1587, 0.7836, 0.6315], ["Br", "2i", 0.3357, 0.2192, 0.4925], ["Br", "2i", 0.432, 0.2989, 0.1194]], "relaxed_in": "r²SCAN+rVV10", "starting_structure": "a calculated one from the Alexandria database"}, "ground_state": {"method": "r²SCAN+rVV10", "program": "dft", "energy_above_hull_meV_per_atom": 80, "magnetic_order": "none"}, "notes_on_the_results": {"notes": ["The remaining notes are on the crystal's structure and ground state.", "The crystal's relaxation moved far from the starting structure.", "At its size, the gap in r²SCAN+rVV10 is typically 20 to 40% too narrow, by our tests, and can be under half the real one."]}, "run_times": {"this_property": ["r²SCAN+rVV10 single point with band energies, 5 runs (12 atoms, 32 k-points): from 6 s (bands at 294 k-points) to 21 s (bands at 268 k-points) on 16 vCPUs, summing to 60 s.", "r²SCAN+rVV10 single point with band energies (12 atoms, 32 k-points, bands at 1 k-point): 8 s on 4 vCPUs (Intel Xeon).", "BoltzTraP2, band interpolation and Boltzmann transport (12 atoms, 7 bands, 596 irreducible k-points): 8 s on 4 vCPUs (AMD EPYC).", "Together these used 17 vCPU-minutes."]}}